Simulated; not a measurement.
{"formula": "WCrPt14", "space_group": "P4/mmm", "property": "magnetic ground state among collinear orders", "method": {"name": "r²SCAN", "program": "dft", "known_error": "On metals of V to Ni other than oxides and halides in our tests, it told rightly whether a magnet has a net moment or is an antiferromagnet in 82 of 96, made strong magnets' net moments 14% too large on average, and gave moments to 13 of 22 that have no magnetic order. Its competing phases and elements may have used any of our builds. Put on one zero, their energies agreed within 0.13 meV per atom in nine of ten, but about one magnetic run in fifty ended in another state."}, "notes": ["The moments are spins alone, and a site's is that within a sphere whose radius is about 0.4 of its atom's shortest bond.", "The values with spin–orbit coupling rest on a further run, with no atom moved and the spins started along c. All the others leave it out.", "r²SCAN puts the magnetic metals Cr, Fe and Co too low in energy beside many of their compounds, so one that has been made can seem unstable, most of all where that element is among its competing phases.", "Plain r²SCAN's moments in the antiferromagnetic metals that we tested were about right where the measured ones are large, but 1 to 2 μB too high where those are about 2 μB or less. Plain r²SCAN also gives moments, small or large, to many metals that have no magnetic order."], "caution": "Some of these results are doubtful; see the notes after them.", "structure": {"cell": {"a": 5.549, "c": 7.878}, "sites": [["W", "1a", 0, 0, 0], ["Cr", "1c", 0.5, 0.5, 0], ["Pt", "1b", 0, 0, 0.5], ["Pt", "1d", 0.5, 0.5, 0.5], ["Pt", "2e", 0, 0.5, 0.5], ["Pt", "2f", 0, 0.5, 0], ["Pt", "8r", 0.2494, 0.2494, 0.2408]], "relaxed_in": "r²SCAN", "starting_structure": "a calculated one from the Alexandria database"}, "values": {"magnetic_order": "antiferromagnetic", "kind_of_order_is_decided_in_this_method": true, "net_moment_μB_per_formula_unit": 0.0, "site_moments_μB": {"Cr": [3.01, -3.01]}, "with_spin_orbit": {"sizes_of_spin_moments_μB": {"Cr": 3.02}}, "without_it_on_the_same_k_points": {"sizes_of_spin_moments_μB": {"Cr": 3.0}}, "list_of_orders": [{"order": "the ground state's order (spins opposed in all of the Cr–Cr pairs at 5.55 Å and none at 7.87 Å)", "energy_meV_per_magnetic_atom": -9.3}, {"order": "spins opposed in none of the Cr–Cr pairs at 5.55 Å and all at 7.87 Å", "energy_meV_per_magnetic_atom": -5.2}, {"order": "spins opposed in all of the Cr–Cr pairs at 5.55 Å and all at 7.87 Å", "energy_meV_per_magnetic_atom": -4.1}, {"order": "spins opposed in half of the Cr–Cr pairs at 5.55 Å and none at 7.87 Å", "energy_meV_per_magnetic_atom": -0.8}, {"order": "parallel spins", "energy_meV_per_magnetic_atom": 0}]}, "ground_state": {"method": "r²SCAN", "program": "dft", "energy_above_hull_meV_per_atom": 18}, "notes_on_the_results": {"notes": ["By their coarse meshes of k-points, the list's energies can be several meV off.", "Spins are opposed in all of the Cr–Cr pairs at 5.55 Å and in none at 7.85 Å. The spins form alternating (110) layers, 3.9 Å apart.", "This is the lowest state found from six collinear starts. The list's distances and energies, per Cr, are from rougher runs with fewer k-points, on the structure relaxed from parallel spins. With the two compared states relaxed and with the full k-points, this state lies 5.5 meV per Cr below parallel spins. The list leaves out further states, from +7.5 up."]}}